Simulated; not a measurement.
{"formula": "GaAs", "space_group": "F-43m", "property": "point defect", "of": {"defect": "Gd on Ga's site"}, "method": {"name": "r²SCAN supercell at one k-point, searched from several starting structures in PBEsol, corrected for its size, and set against HSE06's band edges, with the 4f electrons of Gd held in the core, as many as Gd³⁺ has", "program": "VASP 6.6.1, with our DFT code for the band edges and the permittivity, and pydefect 0.10.1 for the correction", "known_error": "This sort of defect wasn't checked systematically, but donors' levels deeper than 0.1 eV were 0.4 eV from measured ones on average, and anion vacancies' 0.6 eV; any level at which the 4f shell of Gd gains or loses an electron is missing, and so is any charge that needs one; formation energies were 0.5 eV off for Schottky and Frenkel pairs, nearly all in halides, and a like calculation of neutral oxygen vacancies was 0.8 eV off."}, "notes": ["The 4f electrons of Gd are held in the core, so any band edge, level or trapping that they would bring is left out.", "An electron that might trap itself beside it wasn't sought. Only the nearest neighbours are listed, so longer bonds may be left out."], "caution": "Some of these results are doubtful; see the notes after them.", "values": {"stable_charges": null, "transition_levels": null, "formation_energy_with_fermi_level_at_valence_band_top_eV": null, "formation_energy_with_fermi_level_in_mid_gap_eV": null}, "structure": {"cell": {"a": 5.666}, "sites": [["Ga", "4a", 0, 0, 0], ["As", "4c", 0.25, 0.25, 0.25]], "relaxed_in": "r²SCAN", "starting_structure": "a measured one from the Crystallography Open Database"}, "ground_state": {"method": "r²SCAN", "program": "our DFT code", "energy_above_hull_meV_per_atom": 0, "magnetic_order": "none"}, "notes_on_the_results": {"notes": ["Charges from +2 to −2 were calculated, in a supercell of 54 atoms whose images lie 12.0 Å apart. There, at one mean-value k-point, away from Γ, VASP relaxed 16 defect structures with PBEsol, and then, with r²SCAN, the best at each charge that the defect held. A relaxation stops, often at its first step in the second functional, once it is predicted to gain under 4 meV more in the first or 8 meV in the second, and that gain is counted. One that runs out of steps may have up to 50 meV left. The size correction (after Kumagai and Oba) uses a static permittivity of 13.6.", "The band edges are HSE06's, by our DFT code, 1.4 eV apart. Aligned by the mean electrostatic potential, HSE06's valence-band top lies 0.16 eV below r²SCAN's, and its conduction-band bottom 0.25 eV above r²SCAN's, whose gap is 0.94 eV with the supercell's settings. Unless it is said below, a deep level stays put while those edges move, so its depth changes by that edge's shift.", "The defect's levels aren't settled, since the search for a trapped hole found only one that has at most a quarter of its orbital on any one atom, and whose depth this method can't give.", "What follows is what came out all the same, and none of it is settled. The states that are counted give no level in the gap.", "At a charge of 0, it has 4 As at 2.69 to 2.74 Å, where Ga had 4 As at 2.45 Å, and lies 0.3 Å off the site.", "At a charge of +2 it can rearrange, but the best such structure that was found misses being stable by 0.33 eV where it comes nearest: it has 4 As at 2.76 to 2.92 Å, where Ga had 4 As at 2.45 Å, and lies 1.1 Å off the site, and 2 As atoms have moved 0.7 to 0.8 Å away from the defect's site.", "Formation energy, not settled: 2.45 eV with the Fermi level in mid-gap (2.45 eV at the valence-band top and 2.45 eV at the conduction-band bottom), under the conditions of growth that favour the defect most, with chemical potentials, counted from the elements at 0 K, of −2.59 eV for Gd and 0.00 eV for Ga, in equilibrium with solid GdAs from the Materials Project.", "These further numbers aren't settled. At a charge of +1 the search for a trapped hole found one that is bound by 0.07 eV, but only 23% of it lies on its leading atom. The distortion that traps the hole costs 0.32 eV, so that its light would peak at 0.96 eV.", "No functional gave this defect settled charges or levels, so there are none to compare.", "Across a series of dopants on Ga's site in this crystal, r²SCAN, HSE06 and DD-RSH-CAM mostly agree on the trend of the levels that all three give as values. Among 19 dopants, 142 pairs of those levels have the same charges and lie at least 5% of the gap apart in some functional, and all three put 128 of these pairs in the same order. That leaves out any level that one of them doesn't settle, on which they may agree less. On whether a dopant can turn positive, negative, both or neither anywhere in the gap, they agree for 26 of the 29 whose stable charges all three give.", "The remaining notes are on the crystal's structure and ground state.", "At its size, the gap in r²SCAN is typically 20 to 40% too narrow, by our tests, and can be under half the real one."]}, "run_times": {"this_property": ["Our DFT code, r²SCAN single point (2 atoms, 6×6×6 k-mesh): 3 s on 4 vCPUs (AMD EPYC).", "Our DFT code, HSE06 single point with band energies (2 atoms, 7×7×7 k-mesh, bands at 1 k-point): 8 s on 16 vCPUs (AMD EPYC).", "Our DFT code, r²SCAN single point with band energies (2 atoms, 7×7×7 k-mesh, bands at 4 k-points): 4 s on 4 vCPUs (AMD EPYC).", "Our DFT code, r²SCAN DFPT Γ-point phonons, permittivity and Born charges with their ground state (2 atoms, 8×8×8 k-mesh, further k-points of its own for the field's response): 16 s on 4 vCPUs (Intel Xeon).", "pydefect, finite-size charge corrections, 22 runs: 2 to 3 s each on 4 vCPUs, summing to 46 s.", "Its runs, timed or not, include those on the perfect crystal, and any on an element, but not those behind its hull of competing phases."]}}